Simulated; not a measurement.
{"formula": "SrMg30CoO32", "space_group": "P4/mmm", "property": "orbital make-up of the electronic states", "method": {"name": "r²SCAN+U (U = 2.3 eV on Co), with Löwdin's projections of the states", "program": "our DFT code", "known_error": "In our tests on eleven compounds of Cr to Ni, VASP's U, which acts on other orbitals than our DFT code's, gave the d states 1 to 9 points more of the valence edge, in one made the lowest empty state another band's, and moved the d states' centre up by up to 0.4 eV and the anion's p down by up to 0.6 in the five where those were compared, while another choice of orbitals often changes a share by 10 to 60% of itself."}, "notes": ["Our DFT code projects the states on free atoms' orbitals, made orthogonal by Löwdin's method, and our own script averages over energy, so counts and shares are approximate.", "A shell's centre is the mean energy of the middle 80% of its filled states, over all its element's atoms, and its marks are the means around their 10% and 90% points. Its count includes its share of the bonds, so a formally empty shell has one too.", "What a shell has below the lowest energy that is counted, as in the 2s bands of N, O and F, is left out, so its count can be short.", "Energies are from the valence-band top, and states are counted down to −12 eV. A shell may have gaps between its marks, so its centre is a mean and needn't be a level. Weight in a distant band can pull a mark far out, and the centre too.", "The U lowers the filled states of the shell that it acts on and raises the empty ones, so these figures depend on its size.", "The shares of the highest filled and the lowest empty state are means over any states that are degenerate with them. Those within 0.3 eV can differ, since a flatter band nearby can outweigh that state.", "The rest of the states lies in shells that aren't named, such as most elements' outer s, or in no orbital, as between the atoms. Most metals' empty p shells aren't projected on, so their neighbours' counts and shares take in part of that weight.", "The empty d shell of Sr is projected on for the shares, and not for the counts.", "The d shell of Sr is wide enough to take in part of the neighbours' states, so its weight in the filled states can be too high.", "The remaining notes are on the crystal's structure and ground state.", "In our tests on oxides, the gap in r²SCAN with a U missed measured ones by 0.5 eV on average, and was about as often too wide as too narrow.", "r²SCAN+U can choose the wrong magnetic order, or give one to a crystal that really has none."], "caution": "The crystal's structure or ground state is in some doubt; see the notes after the results.", "values": {"filled_shells": {"Co 3d": {"electrons_per_atom": 7.2, "centre_eV": -2.71, "lower_mark_eV": -5.5, "upper_mark_eV": -0.4}, "O 2p": {"electrons_per_atom": 5.5, "centre_eV": -3.24, "lower_mark_eV": -5.2, "upper_mark_eV": -1.9}}, "shares_within_0.3_eV_of_the_valence_band_top_percent": {"O 2p": 62, "Co 3d": 32, "Sr 4d": 1, "the rest": 6}, "shares_within_0.3_eV_of_the_conduction_band_bottom_percent": {"Co 3d": 92, "O 2p": 5, "Sr 4d": 1, "the rest": 2}, "shares_of_the_highest_filled_state_percent": {"O 2p": 63, "Co 3d": 31, "the rest": 5}, "shares_of_the_lowest_empty_state_percent": {"Co 3d": 91, "O 2p": 4, "Sr 4d": 3, "the rest": 2}, "other_spins_edge_below_the_valence_band_top_eV": 0.33, "other_spins_edge_above_the_conduction_band_bottom_eV": 0.82, "top_and_bottom_have_opposite_spins": true}, "structure": {"cell": {"a": 8.504, "c": 8.489}, "sites": [["Sr", "1a", 0, 0, 0], ["Mg", "1c", 0.5, 0.5, 0], ["Mg", "1d", 0.5, 0.5, 0.5], ["Mg", "2e", 0, 0.5, 0.5], ["Mg", "2f", 0, 0.5, 0], ["Mg", "4j", 0.2551, 0.2551, 0], ["Mg", "4k", 0.2501, 0.2501, 0.5], ["Mg", "8s", 0.2558, 0, 0.2552], ["Mg", "8t", 0.2506, 0.5, 0.2508], ["Co", "1b", 0, 0, 0.5], ["O", "2g", 0, 0, 0.2692], ["O", "2h", 0.5, 0.5, 0.2508], ["O", "4i", 0, 0.5, 0.2532], ["O", "4l", 0.2704, 0, 0], ["O", "4m", 0.2577, 0, 0.5], ["O", "4n", 0.2538, 0.5, 0], ["O", "4o", 0.2514, 0.5, 0.5], ["O", "8r", 0.2495, 0.2495, 0.2499]], "relaxed_in": "r²SCAN+U (U = 2.3 eV on Co)", "starting_structure": "a calculated one from the Materials Project"}, "ground_state": {"method": "r²SCAN+U", "program": "our DFT code", "energy_above_hull_meV_per_atom": 43, "magnetic_order": "ferromagnetic", "kind_of_order_is_decided_in_this_method": false}, "notes_on_the_results": {"notes": ["The remaining notes are on the crystal's structure and ground state.", "The magnetic order is undecided, since the lowest states are too close to rank with confidence. The spins lie 8.5 Å or more apart and hardly couple, so they would be paramagnetic at all but the lowest temperatures.", "The gap depends on the order: in r²SCAN+U and on the same k-points, another state, with opposed spins and no net moment, has a gap that is 0.23 eV wider.", "The electrons with a U may settle in several states, and this is the lowest that a search found in this cell."]}, "run_times": {"this_property": ["Our DFT code, r²SCAN+U single point with density of states, 2 runs (64 atoms, 3×3×3 k-mesh, 7×7×7 k-mesh for the density of states, spin-polarised): 8.4 to 12 min each on 16 vCPUs (Intel Xeon).", "Of these, the runs added for the analysis of the shells (methods run: r²SCAN+U) used 3.3 vCPU-hours.", "Of these, the runs added for the analysis of the band edges (methods run: r²SCAN+U) used 2.2 vCPU-hours.", "A calculation may also rest on runs that weren't added for it."]}}